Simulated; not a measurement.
{"formula": "Ca4TiN4", "space_group": "P-1", "property": "point defect", "of": {"defect": "O on N's site", "site": ["N", "2i", 0.1186, 0.1674, 0.5718]}, "method": {"name": "r²SCAN supercell at one k-point, searched from several starting structures in PBEsol, relaxed in VASP, given its energies by single points in our DFT code, corrected for its size, and set against HSE06's band edges", "program": "VASP 6.6.1 for the supercells' structures, with our DFT code for their energies, our DFT code for the band edges and the permittivity, and pydefect 0.10.1 for the correction", "known_error": "Twenty donors' levels were 0.15 eV from measured ones on average, but the seven deeper than 0.1 eV were 0.4 off and the worst 1.4; formation energies were 0.5 eV off for Schottky and Frenkel pairs, nearly all in halides, and a like calculation of neutral oxygen vacancies was 0.8 eV off. All those tests but the oxygen vacancies' had VASP's energies for the supercells, and not our DFT code's. The cells weren't relaxed again in our DFT code, which would usually change the energies only slightly. A capture's relaxation and emission peak are more sensitive to that."}, "notes": ["The remaining notes are on the crystal's structure and ground state.", "The gap in r²SCAN is typically 20 to 30% too narrow, by our tests."], "caution": "Some of these results are doubtful; see the notes after them.", "structure": {"cell": {"a": 5.972, "b": 6.009, "c": 8.957, "alpha": 71.69, "beta": 79.55, "gamma": 67.97}, "sites": [["Ca", "2i", 0.2287, 0.4204, 0.3231], ["Ca", "2i", 0.2358, 0.9543, 0.1063], ["Ca", "2i", 0.2611, 0.7703, 0.5189], ["Ca", "2i", 0.2706, 0.5191, 0.9274], ["Ti", "2i", 0.284, 0.1523, 0.7435], ["N", "2i", 0.0294, 0.2916, 0.8898], ["N", "2i", 0.1186, 0.1674, 0.5718], ["N", "2i", 0.482, 0.3649, 0.696], ["N", "2i", 0.487, 0.824, 0.8639]], "relaxed_in": "r²SCAN", "starting_structure": "a measured one from the Crystallography Open Database"}, "values": {"host_band_gap_eV": 2.48, "stable_charges": [1, 0], "transition_levels": [{"charges": "+1/0", "above_valence_band_eV": 2.25, "below_conduction_band_eV": 0.24}], "formation_energy_with_fermi_level_at_valence_band_top_eV": {"+1": -1.42, "0": 0.83, "-1": 3.88}, "formation_energy_with_fermi_level_in_mid_gap_eV": -0.17, "growth_for_these_energies": {"favours_the_defect": "most", "chemical_potentials_from_elements_at_0_K_eV": {"O": -6.44, "N": -2.77}, "in_equilibrium_with": ["elemental Ca", "solid CaO from the Materials Project", "solid TiN from the Materials Project"]}, "unpaired_electrons": {"+1": 0, "0": 1}, "capture_of_a_carrier": {"charge_before": 0, "captures": "hole", "zero_phonon_line_eV": 2.25, "relaxation_energy_eV": 0.61, "mean_phonon_energy_meV": 48, "huang_rhys_factor": null, "classical_barrier_to_nonradiative_capture_eV": null, "emission_peak_if_radiative_eV": 1.64, "emission_width_at_300_K_eV": 0.47}}, "ground_state": {"method": "r²SCAN", "program": "our DFT code", "energy_above_hull_meV_per_atom": 0, "magnetic_order": "none"}, "notes_on_the_results": {"notes": ["Charges from +1 to −1 were calculated, in a supercell of 54 atoms whose images lie 9.8 Å apart. There, at one mean-value k-point, away from Γ, VASP relaxed twelve defect structures with PBEsol, and then, with r²SCAN, the best at each charge that the defect held. A relaxation stops, often at its first step in the second functional, once it is predicted to gain under 4 meV more in the first or 8 meV in the second, and that gain is counted. One that runs out of steps may have up to 50 meV left. The size correction (after Kumagai and Oba) uses a static permittivity of 14.0 to 18.1 by axis. Of three sites it is on the one that is lowest at a charge of +1, by 0.04 and 0.07 eV in PBEsol. Its other charges were started only there, and on another site its levels may differ. Of the four sites that N has, only three were calculated.", "Aligned by the mean electrostatic potential, HSE06's valence-band top lies 0.46 eV below r²SCAN's, and its conduction-band bottom 0.10 eV above r²SCAN's, whose gap is 1.93 eV with the supercell's settings. Unless it is said below, a deep level stays put while those edges move, so its depth changes by that edge's shift.", "The formation energies and levels are from single points in our DFT code with r²SCAN, at the same k-point, on the structures that VASP relaxed: the perfect cell's and the defect's at charges of +1, 0 and −1. The elements' energies are our DFT code's too, as the chemical potentials are. The structures, the spins, the orbitals that decide which states count and the relaxation that follows a capture are VASP's. So are r²SCAN's own gap and band edges above.", "At a charge of +1, it has 1 Ti at 1.97 Å and 3 Ca at 2.34 to 2.40 Å, where N had 1 Ti at 1.94 Å and 3 Ca at 2.40 Å. At a charge of 0, with one unpaired electron and 63% of the atoms' spin on four Ca and one O, it has 1 Ti at 1.96 Å and 3 Ca at 2.27 to 2.42 Å, where N had 1 Ti at 1.94 Å and 3 Ca at 2.40 Å, and lies 0.3 Å off the site.", "At a charge of −1 it or the atoms near it can rearrange, but the best such structure that was found misses being stable by 0.56 eV where it comes nearest: it has 1 Ti at 2.19 Å and 4 Ca at 2.22 to 2.59 Å, where N had 1 Ti at 1.94 Å and 3 Ca at 2.40 Å (of which 1 Ca is now 4.22 Å away), and lies 1.7 Å off the site.", "At a charge of 0 the defect can capture a hole from the valence-band top, which frees 2.25 eV. The atoms then move, by 1.9 amu^½ Å in mass-weighted distance, and give 0.61 eV to phonons, so the emission peaks at 1.64 eV. Of that relaxation, 0.20 eV is the correction for the cell's size, mostly for the ions' polarisation beyond it. The motion and its forces are only those within the cell. By the forces that set off that motion, the phonons' mean energy is 48 meV. That makes the band 0.40 eV wide at half its height in the cold, and 0.47 eV at 300 K. The classical barrier to capture and the Huang–Rhys factor are too sensitive to the small forces that were left on the initial structure to be given. Any error in HSE06's gap passes into these energies. Stiff modes rule the phonons' mean energy, so a Huang–Rhys factor made from it would be a lower bound. In our tests in GaN, this method's emission peaks were 0.15 to 0.9 eV too low.", "At a charge of −1 the extra electrons spread widely from each of the search's usual starting structures that settled in PBEsol, whose conduction band lies too low. So three distorted starting structures were relaxed again at a k-point where that band lies 0.13 eV higher. The lowest structure that kept those electrons localised was relaxed in r²SCAN at the usual k-point, and kept them there too.", "N₂ and O₂ are taken as no richer than at 1000 K and 1 bar, and all else is at 0 K. With the Fermi level less than 1.42 eV above the valence-band top its energy is below zero, so it would form until it had pushed the Fermi level back.", "Only the nearest neighbours are listed, so longer bonds may be left out. HSE06 often makes so wide a gap too narrow, by a few tenths of an eV or, in the widest, by over 2 eV, so levels may lie further from one edge or both than is given, and one just inside the true gap may be missed. The edges' error also passes into the formation energies of charged states, and of those with a shallow or localised carrier."]}, "run_times": {"this_property": ["Our DFT code, r²SCAN single point, 5 runs: from 10 s (18 atoms, 32 k-points) to 61 s (54 atoms, 1 k-point, charged cell) on 4 vCPUs, summing to 3.1 min.", "Our DFT code, HSE06 single point (18 atoms, 32 k-points): 2.0 min on 16 vCPUs (AMD EPYC).", "Our DFT code, r²SCAN single point with band energies (18 atoms, 75 k-points, bands at 4 k-points): 7 s on 16 vCPUs (AMD EPYC).", "Our DFT code, r²SCAN DFPT Γ-point phonons, permittivity and Born charges with their ground state (18 atoms, 60 k-points, further k-points of its own for the field's response): 84 s on 16 vCPUs (AMD EPYC).", "pydefect, finite-size charge corrections, 14 runs: 2 to 3 s each on 4 vCPUs, summing to 29 s.", "Its runs, timed or not, include those on the perfect crystal, and any on an element, but not those behind its hull of competing phases."]}}